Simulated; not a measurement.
{"what": "Modifying a surface, as before an etch: N replaced by 3 F, on bare β-Si₃N₄(10-10)", "coverage": "2 exchanges in the cell, which is 1.5 per nm², or 1/3 for each (1×1) cell of the unreconstructed face", "series": "The coverage changes, through 1, 2, 3, 4, 6 and 8 in the cell.", "method": "Plane-wave PAW DFT in our DFT code, with a smooth cutoff centred on 570 eV, a Γ-centred 2×2 mesh, a dipole correction, and Gaussian smearing of 0.02 eV, extrapolated to zero. Slabs and gases were relaxed in r²SCAN+rVV10. RPBE, rev-vdW-DF2 and HSE06 are single points on the r²SCAN+rVV10 structures and lattice, and of those only rev-vdW-DF2 has dispersion. The cell keeps the untreated lattice, so a modified layer can be strained. Energies have no zero-point, thermal or spin–orbit terms, and none is a barrier. Each slab's energy had a search for lower electronic states, spin-polarised ones included (a lighter one in HSE06). Each gas is the lowest of a few shapes, in each functional's own lowest spin, which needn't be the measured ground state.", "starting_surface": "H₁₂N₄₈Si₃₆, over 132.4 Å². The slab was cut from the bulk crystal, with six planes of Si. Its lowest layers are held at the bulk's places, and their cut bonds are capped with H. Its top was annealed with the learned potential PET-MAD-S 1.6, and r²SCAN+rVV10 then chose among several forms. This is the cleaved face, on which half of the threefold Si atoms have sunk towards a fourth N. It has states in the gap.", "search": "Basin hopping with short anneals, on the learned potentials PET-MAD-XS and PET-MAD-S (1.6), which have no spin, tried 6,979 structures, with the added atoms on the surface, in its bonds and beneath it. From the lowest, 200 more were tried on another learned potential. The lowest structures at a lower coverage (repeated at other sites) and with other added elements were also tried here, first on a learned potential. The surface's own atoms could move, but none was added or lost beyond the exchange, which fixes only the net composition. A structure didn't count if a molecule had come off, if two like added atoms had bonded, if one lay among the held atoms, or if it stood over 6 Å above the starting top. DFT calculated 19 of them and relaxed 2, with PET-MAD-S choosing the optimiser's steps. The lowest in this cell needn't be the real surface's form, nor one that it can reach.", "known_errors": "This surface's values haven't been checked against measurements. On elemental metals, r²SCAN+rVV10 overbound 14 measured adatoms by a mean 12% of their bonds (0.41 eV), and RPBE erred by 5%. Against nine measured enthalpies of reactions among main-group gases, the bare electronic energies were off by a mean 2% (0.16 eV) in r²SCAN+rVV10, 8% in RPBE, 5% in rev-vdW-DF2 and 2% in HSE06. Against four of tungsten's fluorides, which also lack spin–orbit coupling, r²SCAN+rVV10 overbound by a mean 7% (0.9 eV). Removal energies haven't been checked against measurements, and aren't etch rates. They can jump by several eV between coverages, with how well the hole heals. Of about 1,600 whose remaining atoms another calculation also reached, a fifth were over 10% lower with the rest in its lowest known form. RPBE's removal energies can be far below the others'. In one test each on Si, TiN and HfO₂, relaxing the slabs in RPBE at its own volume raised them by 1, 5 and 19% (up to 0.65 eV), which closed under a fifth of that difference. A second search, twice as hard and from another seed, ended over 0.05 eV a cell above or below the first in 3 of 78 plain overlayers, and in 33 of 76 rebuilt layers. Those 33 differed by a median 3% of the mean reaction energy (0.04 eV), and four by over 10%. On the same structures and one k-point, VASP differed from our DFT code by a mean 0.7% in both 173 reaction energies (0.01 eV) and 100 removal energies (0.03 eV). Lower structures can still have been missed. A rebuilt layer's shift of levels depends on the structure that its search ended in, which all the methods share. In 76 such layers a second search moved it by a mean 22% (0.24 eV) in r²SCAN+rVV10, and by up to 2 eV, with a change of sign. It moved 78 plain overlayers' shifts by a mean 4%, and seven of those by 0.05 to 0.5 eV.", "lowest_structure_in_r²SCAN+rVV10": "Back bonds broken in the cell, besides those of the atoms that were exchanged: 3. Added atoms that lie beneath a neighbour: 0.", "reaction_energies_eV (negative is downhill)": [{"reaction": "N(surface) + 3 HF(g) → 3 F(surface) + NH₃(g)", "mean_from_the_starting_surface": {"r²SCAN+rVV10": -7.94, "RPBE": -6.92, "rev-vdW-DF2": -7.27, "HSE06": -7.54}, "methods_on_its_sign": "they agree", "mean_from_1_to_2_in_the_cell": {"r²SCAN+rVV10": -7.03, "RPBE": -5.26, "rev-vdW-DF2": -5.98, "HSE06": -6.34}}, {"reaction": "N(surface) + 3/2 F₂(g) → 3 F(surface) + 1/2 N₂(g)", "mean_from_the_starting_surface": {"r²SCAN+rVV10": -15.38, "RPBE": -14.21, "rev-vdW-DF2": -14.56, "HSE06": -15.15}, "methods_on_its_sign": "they agree"}], "taking_off_an_atom": {"about": "The energy to take one atom of the surface into the gas, alone or with ligands from within 5 Å. PET-MAD-S ranked up to 12 unlike atoms that have enough within that reach, mostly with only their own and the nearest others, and DFT relaxed what the easiest of those left behind. That had no further search, so each value is an upper bound on its reaction's energy in this cell. A lone atom was taken from a modified site. Bonds and moves are net changes, since a like atom can drop into the hole. Only these products were tried.", "from_this_surface": [{"leaves_as": "SiF₄(g)", "its_unpaired_electrons_in_r²SCAN+rVV10": 0, "energy_eV": {"r²SCAN+rVV10": 10.5, "RPBE": 8.15, "rev-vdW-DF2": 9.58, "HSE06": 10.01}, "methods_on_the_sign": "they agree", "bonds_cut": {"Si–F": 5, "Si–N": 3}, "its_ligands": "It had 1 of its 4 ligands, and took 3 from other atoms.", "atoms_tried": 1, "largest_move_of_the_rest_Å": 0.34}]}, "the_modified_layer": {"about": "All in r²SCAN+rVV10, as means over each group. For the surface's own atoms, two numbers are the values before and after the modification. Bonds are judged by distance. A back bond joins two of the starting surface's atoms, other than H and terminal groups, and counts as broken once it's 25% longer or another atom has gone into it. ICOHP (more negative for a stronger covalent bond, and not a bond energy) and the bond order ICOBI come from our DFT code's own, still provisional projection, and compare only between bonds of the same elements. Bader's charges are left out where their basins are in doubt. Löwdin's depend on the projection, and show only trends.", "added_atoms": [{"atoms": "4 F, bonded to 1 Si", "height_over_those_Å": 1.57, "Bader_charge_e": -0.86, "Löwdin_charge_e": -0.46, "F–Si": {"length_Å": 1.574, "ICOHP_eV": -9.03, "ICOBI": 0.68}}, {"atoms": "2 F, bonded to 2 Si", "height_over_those_Å": 0.74, "Bader_charge_e": -0.93, "Löwdin_charge_e": -0.38, "F–Si": {"length_Å": 1.777, "ICOHP_eV": -5.46, "ICOBI": 0.4}}], "lowest_and_highest_added_atom_over_the_starting_top_Å": [-0.21, 2.01], "mean_distance_to_the_nearest_like_added_atom_Å": {"F": 3.56}, "the_surface's_atoms": [{"atoms": "8 Si, bonded to 1 F of the added atoms", "rise_Å": 0.33, "Bader_charge_e": [3.15, 3.25], "change_of_Löwdin_charge_e": 0.16, "back_bonds_an_atom": {"before": 3.8, "kept": 3.0, "broken": 0.2, "lost_in_the_exchange": 0.5}, "kept_back_bonds": {"to": "N", "length_Å": [1.727, 1.71], "ICOHP_eV": [-8.17, -8.58], "ICOBI": [0.816, 0.839]}}], "broken_back_bonds_in_the_cell": 3}, "levels_eV": {"about": "The edges are the highest filled and lowest empty levels on the mesh, from the vacuum over the top face. The whole slab's are often states of its untreated back, so the upper half's take only levels with a third or more of their weight above about the starting slab's middle, and can jump by 1 eV or more as a level crosses that share. They are a thin slab's, which may be surface states, and aren't the bulk's ionisation energy or electron affinity.", "edges": {"r²SCAN+rVV10": {"before": {"whole_slab": [-5.14, -3.24], "upper_half": [-5.14, -3.24]}, "after": {"whole_slab": [-6.55, -3.04], "upper_half": [-6.55, -3.04]}}, "HSE06": {"before": {"whole_slab": [-5.7, -2.94], "upper_half": [-5.7, -2.94]}, "after": {"whole_slab": [-7.17, -2.77], "upper_half": [-7.17, -2.77]}}}, "rise_of_the_vacuum_level_over_the_held_atoms'_potential": {"r²SCAN+rVV10": 0.39, "RPBE": 0.4, "rev-vdW-DF2": 0.38, "HSE06": 0.43}}, "other_structures": {"others_that_r²SCAN+rVV10_relaxed_to_within_0.01_to_0.2_eV_a_cell": 0}, "structure": {"about": "Relaxed in r²SCAN+rVV10, in Cartesian Å, and without its 36 deepest atoms.", "cell": [[11.558, 0.0, 0.0], [-1.572, 11.451, 0.0], [0.0, 0.0, 26.0]], "added": ["F 3.36 7.25 10.39", "F 9.93 1.52 10.39", "F -0.91 10.97 10.39", "F 5.65 5.25 10.39", "F 6.95 9.06 8.17", "F 1.96 3.33 8.17"], "others": ["Si 3.46 7.30 8.82", "Si 10.03 1.57 8.82", "Si -0.89 11.09 8.82", "Si 5.68 5.36 8.82", "N 5.13 6.97 8.40", "N 0.14 1.24 8.40", "N 4.01 1.48 8.37", "N 9.01 7.21 8.37", "N 4.84 10.84 8.37", "N -0.16 5.12 8.37", "N 2.90 8.82 8.26", "N 9.47 3.09 8.26", "N 0.69 10.74 8.26", "N 7.26 5.01 8.26", "Si 1.29 9.20 8.18", "Si 7.86 3.47 8.18", "N 9.01 0.36 8.16", "N 2.44 6.08 8.16", "N 4.60 4.20 8.16", "N 9.60 9.92 8.16", "N 6.77 2.24 8.12", "N 0.20 7.96 8.12", "Si 7.29 0.59 7.72", "Si 0.73 6.31 7.72", "Si 5.06 2.53 7.72", "Si 10.06 8.26 7.72", "Si 8.05 10.33 7.63", "Si 3.05 4.61 7.63", "Si 3.29 0.44 7.36", "Si 8.28 6.17 7.36", "Si 3.91 9.98 7.36", "Si 10.48 4.25 7.36", "Si 0.96 2.18 7.23", "Si 5.95 7.91 7.23", "N 2.69 10.79 6.37", "N 9.26 5.06 6.37", "N 2.09 1.28 6.36", "N 7.08 7.00 6.36", "N 4.91 8.90 6.36", "N -0.08 3.17 6.36", "N 7.86 10.13 5.95", "N 2.87 4.40 5.95", "N 5.07 2.52 5.94", "N 10.07 8.25 5.94", "N 7.27 0.61 5.94", "N 0.71 6.33 5.94", "Si 6.14 1.52 5.00", "Si 6.75 11.06 5.00", "Si 3.95 3.42 5.00", "Si 8.94 9.15 5.00", "Si -0.43 7.24 5.00", "Si 1.76 5.33 5.00", "Si 2.61 10.73 4.63", "Si 4.80 8.82 4.63", "Si 2.00 1.19 4.63", "Si 6.99 6.91 4.63", "Si 9.18 5.00 4.63", "Si -0.19 3.10 4.63"]}, "run_times": ["r²SCAN+rVV10 relaxation of the starting surface in our DFT code, with other functionals' single points (96 atoms): 328 s on 16 vCPUs (AMD EPYC).", "r²SCAN+rVV10 relaxations of a gas in our DFT code, with other functionals' single points, 5 runs (2 to 5 atoms): 56 to 1,851 s each on 8 vCPUs (AMD EPYC).", "relaxations with the treatment undone, on the learned potential PET-MAD-S (1.6): 193 s on 16 vCPUs (Intel Xeon).", "HSE06 single points in our DFT code, from r²SCAN+rVV10's states, 2 runs (96 to 100 atoms): 635 to 1,256 s each on 32 vCPUs (AMD EPYC 9755, Intel Xeon).", "basin hopping on the learned potentials PET-MAD-XS and PET-MAD-S (1.6), 2 runs (100 atoms): 1,177 to 1,677 s each on 16 vCPUs (AMD EPYC, Intel Xeon).", "random changes to structures, with no calculation: 11 s on 4 vCPUs (AMD EPYC).", "relaxations with a learned potential, and not DFT, 4 runs (100 atoms): 1 to 21 s each on one shared H100.", "r²SCAN+rVV10 relaxations of a coverage's candidates in our DFT code, with other functionals' single points (100 atoms): 918 s on 16 vCPUs (AMD EPYC).", "r²SCAN+rVV10 relaxations of the surfaces that products leave behind, in our DFT code, with other functionals' single points (95 atoms): 532 s on 16 vCPUs (Intel Xeon)."]}